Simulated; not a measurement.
{"formula": "Al2SnTe", "space_group": "I-42d", "property": "relaxed structure and formation energy", "method": {"name": "r²SCAN+rVV10", "program": "dft", "known_error": "On compounds with a large volume per atom in our tests, it missed measured formation enthalpies by 0.06 eV per atom and volumes by 1.7% on average. Its competing phases and elements may have used one too. Put on one zero, their energies agreed within 0.13 meV per atom in nine of ten, but about one magnetic run in fifty ended in another state."}, "notes": ["A learned potential took the relaxation's first steps, and DFT finished it. No distortion of lower symmetry was looked for, except any that an order of spins or orbitals brings, so the crystal may be unstable against one.", "The values with spin–orbit coupling rest on a further run, with no atom moved. All the others leave it out.", "The hull is built from a list of measured and predicted phases of these elements, in the same method. Most of those were relaxed by a learned potential and then loosely by DFT, which in a few left the potential's cell as it was.", "The formation energy is relative to fcc Al, grey Sn and trigonal Te.", "Our list of phases has no other structure of this formula, so none was compared.", "The gap in r²SCAN+rVV10 is typically 20 to 30% too narrow, by our tests.", "With spin–orbit coupling a gap in r²SCAN+rVV10 is usually too narrow, so it needn't be nearer the real one than the gap without."], "values": {"formation_energy_eV_per_atom": -0.139, "energy_above_hull_meV_per_atom": 82, "cohesive_energy_eV_per_atom": 3.5, "band_gap_eV": 1.34, "gap_is_direct": false, "least_direct_gap_eV": 1.4, "density_g_per_cm3": 4.15, "volume_Å3_per_atom": 30.01, "magnetic_order": "none", "formation_energy_with_spin_orbit_eV_per_atom": -0.135, "band_gap_with_spin_orbit_eV": 1.17, "least_direct_gap_with_spin_orbit_eV": 1.23, "dimensions_of_bonding": 3, "is_polar": false, "nearest_neighbours_Å": {"Al–Sn": 2.63, "Al–Te": 2.75}, "neighbours": {"Al": "2 Sn at 2.63 Å and 2 Te at 2.75 Å", "Sn": "4 Al at 2.63 Å [tetrahedron]", "Te": "4 Al at 2.75 Å [TeAl₄ tetrahedron]"}, "lowest_mixture_of_other_formulas": [{"formula": "Al7Te10", "space_group": "R32", "share_of_atoms": 0.425, "formation_energy_eV_per_atom": -0.52, "structure_is_from": "the Materials Project"}, {"formula": "Al", "share_of_atoms": 0.325}, {"formula": "Sn", "share_of_atoms": 0.25}], "energy_above_that_mixture_meV_per_atom": 82}, "structure": {"cell": {"a": 6.21, "c": 12.451}, "sites": [["Al", "8d", 0.2336, 0.25, 0.125], ["Sn", "4a", 0, 0, 0], ["Te", "4b", 0, 0, 0.5]], "relaxed_in": "r²SCAN+rVV10", "before_relaxation": {"source": "a calculated one from the Alexandria database", "space_group": "I-42d", "cell": {"a": 6.274, "c": 12.637}, "sites": [["Al", "8d", 0.2338, 0.25, 0.125], ["Sn", "4a", 0, 0, 0], ["Te", "4b", 0, 0, 0.5]]}}, "notes_on_the_results": {"notes": ["No moments survive from a start with parallel spins.", "The band gap is indirect, from Γ to a point near k = (0.14, 0, 1). The least direct gap lies at Γ. Here k is in the reciprocal axes of the conventional cell."]}, "run_times": {"relaxation_and_ground_state": ["The learned potential PET-MAD, first guess at the structure, which DFT may not use (8 atoms): 15 s on 4 vCPUs (AMD EPYC).", "r²SCAN+rVV10 single point, 3 runs (8 atoms): from 6 s (32 k-points) to 10 s (36 k-points, spin-polarised) on 4 vCPUs, summing to 24 s.", "r²SCAN+rVV10 relaxation (8 atoms, 36 k-points, 4 steps): 4 s on 16 vCPUs (AMD EPYC).", "r²SCAN+rVV10 single point with band energies (8 atoms, 36 k-points, bands at 49 k-points): 4 s on 16 vCPUs (AMD EPYC).", "r²SCAN+rVV10 single point with band energies, 2 runs (8 atoms, 36 k-points): 8 s (bands at 10 k-points) and 10 s (bands at 37 k-points) on 4 vCPUs (Intel Xeon 6975P-C).", "r²SCAN+rVV10+SOC single point with band energies, 2 runs (8 atoms, 32 k-points): 5 s (bands at 9 k-points) and 10 s (with a search for the band edges over many further k-points) on 16 vCPUs.", "Together these used 9.9 vCPU-minutes."]}}